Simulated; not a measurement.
{"formula": "RhAuIn4", "space_group": "P4/mmm", "property": "surface energy and work function", "of": {"face": "(1 0 0)", "terminations": ["RhIn2, with AuIn2 at 2.26 Å beneath it as cut", "AuIn2, with RhIn2 at 2.26 Å beneath it as cut"]}, "method": {"name": "r²SCAN on a slab", "program": "dft", "known_error": "In our r²SCAN tests, work functions were 0.2 eV too low on average and up to 0.7 (37 faces of 16 crystals), and five elements' mean surface energies within 21% of measurement; compounds' are untested."}, "notes": ["The surface stress is rough: in our test on one face of a metal, it went from 0.8 to 1.9 N/m with the mesh and the thickness.", "The cut breaks 13.5 In–In (3.19 Å), 6.8 Au–In (2.84 Å) and 6.8 Rh–In (2.74 Å) bonds per nm², for the two new faces together.", "The slab's two sides differ, so its energy and stress are their means, and any pair of numbers is in the order of the terminations.", "The slab is bare and stoichiometric. A learned potential (PET-OMat) chose its cut and starting positions, from which r²SCAN relaxed it, with its middle held. A reconstruction may have been missed, and no other thickness was tried.", "The values leave out spin–orbit coupling."], "values": {"mean_surface_energy_J_per_m2": 0.89, "work_function_eV": [4.4, 4.31], "mean_tensile_surface_stress_averaged_over_directions_N_per_m": 0.9, "outer_atoms_move_out_from_slab_middle_A": [{"Rh": -0.09, "In": 0.08}, {"Au": -0.04, "In": -0.02}]}, "structure": {"cell": {"a": 4.512, "c": 6.561}, "sites": [["Rh", "1a", 0, 0, 0], ["Au", "1d", 0.5, 0.5, 0.5], ["In", "4i", 0, 0.5, 0.2365]], "relaxed_in": "r²SCAN", "starting_structure": "a calculated one from the Alexandria database", "slab": {"atoms": 18, "thickness_A": 13.5, "surface_cell": {"a": 4.51, "b": 6.56, "gamma": 90.0}}}, "ground_state": {"method": "r²SCAN", "program": "dft", "energy_above_hull_meV_per_atom": 2, "magnetic_order": "none"}, "notes_on_the_results": {"notes": ["Another cut of this face gives 0.93 J/m²."]}, "run_times": {"this_property": ["The learned potential PET-OMat, first guess at the structure, which DFT may not use (6 atoms): 9 s on 4 vCPUs (AMD EPYC).", "The learned potential PET-OMat, screening and relaxations of candidate slabs, 3 runs (at most 112 atoms): from 35 s (1 face) to 3.7 min (13 faces) on 16 vCPUs, summing to 5.1 min.", "r²SCAN relaxation in a fixed cell, 5 runs (cell with vacuum): from 25 s (24 atoms, 36 k-points, 5 steps) to 69 s (24 atoms, 36 k-points, 4 steps) on 16 vCPUs (Intel Xeon), summing to 3.6 min.", "r²SCAN single point, 7 runs: from 21 s (12 atoms, 810 k-points) to 49 s (36 atoms, 60 k-points, cell with vacuum) on 16 vCPUs, summing to 4.3 min.", "r²SCAN single point, 2 runs (6 atoms): 94 s (1,620 k-points) and 2.3 min (1,512 k-points) on 4 vCPUs (Intel Xeon).", "Together these used 3.7 vCPU-hours.", "These runs were for 5 cuts of its faces together."]}}